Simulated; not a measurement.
{"title": "H₂O₂ breaking the Si–Si back bond of (*Ge)(*Si)(*SiH)SiH, on Si(100)-(2×1), with one H on each dimer atom", "sort": "cleavage of a back bond", "process": "chemical etching, by neutral molecules or atoms in a vacuum, with no ions, light or solvent", "equation": "(*Ge)(*Si)(*SiH)SiH + H₂O₂(g) → (*Ge)(*SiH)SiH(OH) + *Si(OH)", "notation": "A star marks an atom that is bound to the rest of the solid, a dot a dangling bond, and (g) one molecule or atom in the gas.", "surface": "Si(100)-(2×1), with one H on each dimer atom. Ge took the place of one of the Si atoms that bind the reacting atom to the solid.", "molecules": ["H₂O₂, hydrogen peroxide"], "series": [{"series": "A molecule breaks one of a surface atom's bonds (the proton's relay: none; the surface: Si(100)-(2×1), with one H on each dimer atom; the site: 1; the bond: to *Si (a back bond); the atom's end groups: H; the atom's bonds to the solid: 3; the atom's replaced neighbours: 1 Ge)", "what_changes": "the etchant", "here": "H₂O₂"}, {"series": "A molecule breaks one of a surface atom's bonds (the etchant: H₂O₂; the proton's relay: none; the surface: Si(100)-(2×1), with one H on each dimer atom; the site: 1; the atom's end groups: H; the atom's bonds to the solid: 3; the atom's replaced neighbours: 1 Ge; the kind of bond: one to the solid)", "what_changes": "the bond", "here": "to *Si (a back bond)"}, {"series": "A molecule breaks one of a surface atom's bonds (the etchant: H₂O₂; the proton's relay: none; the surface: Si(100)-(2×1), with one H on each dimer atom; the site: 1; the atom's end groups: H; the atom's bonds to the solid: 3; the kind of bond: one to the solid)", "what_changes": "the atom's replaced neighbours, and where an atom has unlike bonds the one that breaks", "here": "1 Ge, bond to *Si (a back bond)"}], "method": {"slab": "The slab was cut from the bulk crystal, with 7 atomic layers and an H-capped back. The lowest 2 layers and their H are held. For this record DFT relaxed all but the 32 held atoms of the slab's 80 (GeSi₅₅H₂₄), in a periodic cell of 10.87 by 10.87 Å at 90° (1.18 nm²) that is 25 Å high.", "dft": "Plane-wave PAW DFT, with a cutoff of 540 eV (around which the plane waves fade out), a 2×2 mesh of k-points shifted from Γ by 0.5 and 0.5 of a step, Gaussian smearing of 0.01 eV and a dipole correction. Each gas is one molecule in a box, at the same cutoff. Structures were converged on r²SCAN+rVV10's own forces, to 0.03 eV/Å unless a doubt says otherwise, by our optimiser, in which a learned potential only chooses the next point. Each energy is then a single point with a search for lower electronic states, magnetic ones included. The values in HSE06-D3(BJ), rev-vdW-DF2, RPBE and ωB97M-V are such single points on r²SCAN+rVV10's structures, and not those methods' own minima or saddles. RPBE has no dispersion term, so can put a state that dispersion binds, as it does a large adsorbed molecule, far too high.", "search": "Paths were searched with the potential PET-MAD (PET-MAD-S 1.6, learned from r²SCAN without spin), with D3(BJ) added. From 1 choice of reacting atoms it relaxed 112 poses with the bonds half made, tried to climb from 16 of them to saddles, and drove the bonds from 26 other starts, and found 5 paths, repeats included. 3 of the lowest paths were then tried in DFT. A path, or another reaction altogether, may exist. Beside those counts, a second search from 40 new starts, with another learned potential, offered DFT no further path. Paths that begin after some other reaction were refused. That was so for 1 of the first search's tries, so another reaction may come first. Products with no other broken bond were also sought from every side of the bond. A further try sought open lines along which to lead the etchant to the bond, but none looked promising in PET-MAD, so DFT followed none.", "zero_point_terms": "They are harmonic, from the vibrations of 14 atoms at and around the reacting bonds, with all the others held.", "warnings": "The optimiser's points go through the program's interface for dynamics, which can warn of a trajectory's energy whenever the search jumps to an unrelated structure. A real change of electronic state at a given structure shows against its single point, and is then listed as a doubt."}, "known_errors": ["Where 17 saddles from the same search were set against experiments, mostly for small molecules on silicon and metals, r²SCAN+rVV10's energy from the gas was off by 0.38 eV on average (70% of their mean size), and too low in 16. Against seven measured activation energies of eliminations from silanes, halodisilanes and germanes in the gas, r²SCAN+rVV10 with zero-point terms was off by 0.18 eV on average (8%), and missed our mark on the changes between like reactions (0.28 eV off, or about 100% of their mean size). On those molecules ωB97M-V (7%) and CCSD(T) (5%) met our marks. The highest step of one atom's removal didn't predict the measured activation energies of eight whole etches of Si and SiO₂, and missed our mark. Three of those, all by halogens or their atoms, had a stage for which no path to a stable product was found, and the other five were off by 0.8 eV on average (about 80%).", "In a random 44 steps with a whole barrier, a harder search from another seed moved that by a mean 0.04 eV (3%), and lowered no highest saddle by over 0.05 eV, but in two it found only a barrier 0.3 or 0.5 eV (5 or 48%) higher. Of eight with a partial or stray path, it lowered one by 1.05 eV (75% of those barriers' mean). Of 11 with no barrier, it gave a saddle in one. ", "Energies are electronic ones, extrapolated to no smearing, with no zero-point, thermal or entropy terms and no spin–orbit coupling. They hold for this slab and coverage, and the slab's size wasn't varied for this case."], "doubts": ["In this step both of the molecule's halves form new bonds. A step in which one atom is taken and the rest escapes as a radical wasn't searched, and may be easier.", "This is the flat monohydride, whereas a wafer that was last cleaned in HF is rougher and richer in H."], "reacting_bonds": {"mechanism_searched": "The reacting Si atom gains OH, and the Si atom from which it parts gains OH.", "where_the_product's_search_began": "directly", "bonds_to_form": ["Si49–O81", "Si41–O82"], "bonds_to_break": ["O81–O82", "Si49–Si41"]}, "outcome": "No path for this step was found, so the barrier is unknown. The search ended thus: “It reacted in another way first.” The product is the lowest that a separate search with the potential found, relaxed by DFT.", "values": [{"quantity": "barrier", "definition": "No path was found.", "eV": null}, {"quantity": "adsorption energy", "definition": "The energy of the adsorbed complex less that of the reactants apart. It's negative where the gas binds, before it reacts. Only places near the reacting sites were searched.", "eV": {"r²SCAN+rVV10": -0.3, "HSE06-D3(BJ)": -0.27, "rev-vdW-DF2": -0.27, "RPBE": 0.15, "ωB97M-V": -0.3}, "agreement": "The slab's 4 methods with dispersion agree on the sign, and span 0.03 eV, or 10% of r²SCAN+rVV10's value. RPBE, without dispersion, has the opposite sign to r²SCAN+rVV10.", "zero_point_term_to_add_eV": {"r²SCAN+rVV10": 0.04}}, {"quantity": "reaction energy", "definition": "The energy of the surface after the step less that of the reactants apart. It's negative where the step releases energy.", "eV": {"r²SCAN+rVV10": -4.2, "HSE06-D3(BJ)": -4.02, "rev-vdW-DF2": -3.9, "RPBE": -3.19, "ωB97M-V": -4.3}, "agreement": "The slab's 4 methods with dispersion agree on the sign, and span 0.40 eV, or 10% of r²SCAN+rVV10's value. RPBE, without dispersion, has the same sign as r²SCAN+rVV10.", "zero_point_term_to_add_eV": {"r²SCAN+rVV10": 0.07}}], "states": {"about": "All of these are r²SCAN+rVV10's, unless a key names another method. An atom's number is its place in the cell, and a bonded neighbour is any atom within about 1.3 times the sum of the covalent radii, which at a saddle can be a mere contact. Energies count from the surface before the step, with any arriving gas far away. Stiff vibrations are the harmonic ones above 1300 cm⁻¹, of the atoms around the reacting bonds alone. Bader's charges are left out where their basins were doubtful, and on a slab with covalent bonds between like atoms, where their signs can mislead. Löwdin's are on another scale, and are too positive by the electrons that their orbitals miss, as their mean shows. A slab's gap and edges are those of the whole thin slab at its k-points, surface states and underside included, so they aren't the material's own. Those points omit Γ, so they can overstate even the slab's gap, and serve only to compare states. Where a molecule has no bound empty level, its LUMO is a state of its box. The dipole is the whole cell's, and is positive where its positive end is on top.", "in_order": [{"state": "the surface before the step", "is": "a minimum", "lengths_Å": {"Si49–Si41": 2.35}, "stiff_vibrations_per_cm": [2155, 2158, 2163], "bonded_neighbours_Å": {"Si41": "Si37 2.35, Si49 2.35, Si50 2.35, Si34 2.38", "Si49": "H73 1.49, Si41 2.35, Si52 2.41, Ge48 2.39"}, "loewdin_charges_e": {"Si41": 0.01, "Si49": 0.18, "mean of all atoms": 0.04}, "gap_eV": {"r²SCAN+rVV10": 1.68, "HSE06-D3(BJ)": 2.11}, "band_edges_from_the_vacuum_eV": {"r²SCAN+rVV10": {"highest_filled": -5.23, "lowest_empty": -3.54}, "HSE06-D3(BJ)": {"highest_filled": -5.47, "lowest_empty": -3.36}}, "dipole_e_Å": 0.04}, {"state": "the arriving gas", "is": "a molecule of H₂O₂", "lengths_Å": {"O81–O82": 1.45}, "stiff_vibrations_per_cm": [1335, 1441, 3755, 3759], "bonded_neighbours_Å": {"O81": "H83 0.97, O82 1.45", "O82": "H84 0.97, O81 1.45"}, "loewdin_charges_e": {"O81": -0.36, "O82": -0.36, "mean of all atoms": 0.04}, "homo_lumo_gap_eV": {"r²SCAN+rVV10": 5.96, "HSE06-D3(BJ)": 7.36}}, {"state": "the adsorbed complex", "is": "a minimum off the path, the lowest that was found with the gas whole, which may lie at another site", "energy_eV": -0.3, "lengths_Å": {"O81–O82": 1.45, "H83–H73": 1.81, "H84–H78": 1.95}, "stiff_vibrations_per_cm": [1357, 1425, 2115, 2157, 2184, 3637, 3656], "bonded_neighbours_Å": {"H73": "Si49 1.50", "H78": "Si54 1.50", "O81": "H83 0.97, O82 1.45", "O82": "H84 0.97, O81 1.45", "H83": "O81 0.97", "H84": "O82 0.97"}, "loewdin_charges_e": {"H73": -0.09, "H78": -0.07, "O81": -0.34, "O82": -0.35, "H83": 0.42, "H84": 0.42, "mean of all atoms": 0.04}, "gap_eV": {"r²SCAN+rVV10": 1.68, "HSE06-D3(BJ)": 2.11}, "dipole_e_Å": -0.03}, {"state": "the surface after the step", "is": "a minimum", "energy_eV": -4.2, "lengths_Å": {"Si49–O81": 1.68, "Si41–O82": 1.71, "O81–O82": 2.35, "Si49–Si41": 3.57}, "stiff_vibrations_per_cm": [1931, 2137, 2140, 3703, 3863], "bonded_neighbours_Å": {"Si41": "O82 1.71, Si50 2.33, Si37 2.35, Si34 2.36", "Si49": "H73 1.53, O81 1.68, O82 2.10, Si52 2.38, Ge48 2.43", "O81": "H83 0.96, Si49 1.68", "O82": "H84 0.97, Si41 1.71, Si49 2.10"}, "loewdin_charges_e": {"Si41": 0.53, "Si49": 0.81, "O81": -0.77, "O82": -0.69, "mean of all atoms": 0.04}, "gap_eV": {"r²SCAN+rVV10": 1.85, "HSE06-D3(BJ)": 2.29}, "band_edges_from_the_vacuum_eV": {"r²SCAN+rVV10": {"highest_filled": -5.04, "lowest_empty": -3.19}, "HSE06-D3(BJ)": {"highest_filled": -5.3, "lowest_empty": -3.02}}, "dipole_e_Å": 0.17, "other_bonds_since_the_reactants": "Si49–O82 formed"}]}, "structures": {"about": "Positions in Å of the reacting groups and the atoms that hold them, with the vacuum along +z. The minima and saddles are r²SCAN+rVV10's. The slab is periodic in its plane, so two bonded atoms may be printed a cell apart.", "the surface before the step": "Si34 2.72 8.15 12.49; Si37 5.44 5.43 12.23; Si41 4.16 6.72 13.73; Ge48 1.42 4.01 13.75; Si49 3.26 4.94 14.97; Si50 5.95 7.65 14.94; Si52 4.94 3.22 14.95; H73 2.89 5.32 16.37", "the surface after the step": "Si34 2.73 8.21 12.42; Si37 5.39 5.40 12.28; Si41 4.24 6.90 13.66; Ge48 1.42 3.95 13.85; Si49 3.03 4.20 15.66; Si50 6.03 7.72 14.90; Si52 5.05 3.10 15.04; H73 2.58 2.92 16.36; O81 2.89 5.19 17.01; O82 3.34 6.13 14.90; H83 2.61 4.71 17.79; H84 3.26 6.65 15.72"}, "run_times": ["r²SCAN+rVV10 relaxation, with the learned potential PET-MAD choosing the steps, 13 runs (80 to 84 atoms): 42 to 242 s each on 16 vCPUs (AMD EPYC, AMD EPYC 9755, Intel Xeon, Intel Xeon 6975P-C).", "r²SCAN+rVV10 single point, with a search for lower electronic states, 16 runs (80 to 84 atoms): 50 to 320 s each on 16 vCPUs (AMD EPYC, Intel Xeon, Intel Xeon 6975P-C).", "search for the step's paths with the learned potential PET-MAD and D3(BJ), 2 runs (84 atoms): 1,765 to 4,644 s each on 16 vCPUs (AMD EPYC, Intel Xeon).", "starts for a second search with the learned potential PET-MAD and D3(BJ), 2 runs (84 atoms): 150 to 271 s each on 8 vCPUs (AMD EPYC, Intel Xeon).", "searches for saddles and their ends with a learned potential, and not DFT, 2 runs (84 atoms): 60 to 123 s each on one shared H100.", "r²SCAN+rVV10 relaxation of a molecule in the DFT code, with the learned potential PET-MAD choosing the steps (4 atoms): 34 s on 8 vCPUs (Intel Xeon).", "r²SCAN+rVV10 single point of a molecule in the DFT code, with a search for lower electronic states (4 atoms): 22 s on 8 vCPUs (AMD EPYC).", "r²SCAN+rVV10 search for saddles and their ends in the DFT code, with the learned potential PET-MAD choosing the steps, 2 runs (84 atoms): 3,009 to 5,178 s each on 16 vCPUs (Intel Xeon).", "search for the lowest product with the learned potential PET-MAD and D3(BJ) (84 atoms): 295 s on 16 vCPUs (AMD EPYC).", "rev-vdW-DF2 single point of a molecule in the DFT code, with a search for lower electronic states (4 atoms): 14 s on 8 vCPUs (AMD EPYC).", "RPBE single point of a molecule in the DFT code, with a search for lower electronic states (4 atoms): 11 s on 8 vCPUs (AMD EPYC).", "HSE06-D3(BJ) single point of a molecule in the DFT code, with a search for lower electronic states (4 atoms): 21 s on 8 vCPUs (AMD EPYC).", "ωB97M-V single point of a molecule in the DFT code, with a search for lower electronic states (4 atoms): 61 s on 8 vCPUs (AMD EPYC).", "rev-vdW-DF2 single point, with a search for lower electronic states, 3 runs (80 to 84 atoms): 34 to 49 s each on 16 vCPUs (AMD EPYC, Intel Xeon).", "RPBE single point, with a search for lower electronic states, 3 runs (80 to 84 atoms): 23 to 44 s each on 16 vCPUs (AMD EPYC, Intel Xeon).", "HSE06-D3(BJ) single point, with a search for lower electronic states (80 atoms): 18 s on one H200.", "ωB97M-V single point, with a search for lower electronic states (80 atoms): 34 s on one H200.", "HSE06-D3(BJ) single point, with a search for lower electronic states (84 atoms): 540 s on 16 vCPUs (Intel Xeon).", "ωB97M-V single point, with a search for lower electronic states (84 atoms): 2,502 s on 16 vCPUs (Intel Xeon).", "r²SCAN+rVV10 force constants by finite differences in the DFT code, 6 runs (80 to 84 atoms): 475 to 1,281 s each on 16 vCPUs (AMD EPYC, Intel Xeon, Intel Xeon Platinum 8488C).", "r²SCAN+rVV10 force constants by finite differences in the DFT code (4 atoms): 80 s on 8 vCPUs (AMD EPYC).", "HSE06-D3(BJ) single point, with a search for lower electronic states (84 atoms): 15 s on one H100.", "ωB97M-V single point, with a search for lower electronic states (84 atoms): 37 s on one H100.", "rev-vdW-DF2 single points on 3 structures in the DFT code, with a search for lower electronic states (84 atoms): 404 s on 16 vCPUs (Intel Xeon).", "RPBE single points on 3 structures in the DFT code, with a search for lower electronic states (84 atoms): 236 s on 16 vCPUs (Intel Xeon).", "HSE06-D3(BJ) single points on 3 structures in the DFT code, with a search for lower electronic states (84 atoms): 54 s on one H100.", "single points of a molecule or a capped cluster in HSE06-D3(BJ), ωB97M-V, r²SCAN+rVV10, in a triple-zeta basis, in the DFT code, 4 runs (4 to 32 atoms): 7 to 77 s each on 8 vCPUs (AMD EPYC).", "search for open lines to the bond with the learned potential PET-MAD and D3(BJ) (84 atoms): 356 s on 16 vCPUs (Intel Xeon).", "search for an intact product with the learned potential PET-MAD and D3(BJ) (84 atoms): 431 s on 16 vCPUs (AMD EPYC)."]}